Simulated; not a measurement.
{"material": "amorphous SiO₂/largely crystalline HfO₂ with an oxide layer of Dy, at 3.6×10¹⁴ cations/cm²", "family": "thinner and thicker dipole layers between amorphous silica and largely crystalline hafnia", "design": {"dopant": "Dy", "codopant": null, "share": 50, "cations": 4}, "added_cations_1e14_per_cm2": {"Dy": 3.63}, "method": "Learned potentials made this structure. NEP89 quenched the two films, and PET-MAD relaxed them, and then, with every mass set to 25 u, melted the middle of the stack at 5000 K, held it at 3200 K for 4.5 ps, cooled it to 1400 K in 9 ps and then to 100 K, and relaxed it. r²SCAN in our DFT code at 500 eV (PAW, Γ point, dipole correction) then relaxed it for up to 12 steps, towards 0.12 eV/Å. Atoms tagged 0 stayed where the potentials put them, and those tagged 2 moved as one body. The undoped stacks' and crystalline oxides' values were calculated beforehand in our DFT code, with the same PAW files. A threshold shift is the vacuum step of a blank, which is the same stack with a layer of HfO₂, less this stack's. The learned potential is poor for open 4f shells, so it melted Y in place of Dy, and only the DFT relaxation tells the two apart. There Dy is trivalent, with its 4f electrons held in the core, so their levels are left out of the gap. The blank's layer has as many cations as this one. What HSE06 adds to the blank is taken from a blank with eight. No cell was tested for whether bonds still join the silica to the hafnia.", "check_against_measurements": "At this dose the method failed its check. With La, Al and Y, mean shifts from the blank were 0.165 V off, where predicting no shift gives 0.166, though the three came out in the measured order. From the stack with no layer, which wasn't the check's zero, they were 0.05 V off. The measured values were interpolated or scaled from other doses, and the other elements and quantities are unchecked at this one. Measured with Dy alone, in other stacks: about −0.25 V from a 1 nm cap, of which an unknown share reached the interface (Van Elshocht et al., Journal of Vacuum Science and Technology B 27, 209, 2009).", "limits": "There is no silicon channel, gate metal or fixed charge, and the layer was put at the interface by hand. The potentials have no explicit long-range electrostatics. PET-MAD's energies favour large dipoles more than r²SCAN's do, so it probably exaggerates differences between layers. The slab's free faces can set its gap. The melt's height is fixed by an assumed volume for each oxide, which the added thickness mostly repeats.", "note": "This is one small glass. Its step scatters from glass to glass by 0.6 to 1.2 V, depending on the layer, so only the mean of many is a prediction. A state's shares are as our DFT code divides it among the atoms, and another division would give other shares.", "caution": "Some of these results are doubtful; see the notes after them.", "zero_of_the_shifts": "The blank only adds HfO₂ to HfO₂, which should shift nothing, yet its vacuum step lies 0.21 ± 0.05 V from that of the stack with no layer, for an unknown cause. So the zero of these shifts is unsure by about that much, and those from the blank were mostly more negative than the measured ones. This layer's mean shift is negative from the blank and positive from the stack with no layer, so the calculation doesn't show which way it moves a threshold.", "threshold_shift_of_all_cells_V": {"mean": -0.096, "standard_error": 0.072, "cells": 127, "mean_from_the_stack_with_no_layer": 0.116}, "r2SCAN": {"vacuum_step_hafnia_less_silica_eV": -2.104, "slab_gap_eV": 4.087, "highest_filled_state_shares": {"O": 0.95, "Si": 0.03, "Hf": 0.0, "Dy": 0.02}, "lowest_empty_state_shares": {"O": 0.4, "Si": 0.0, "Hf": 0.59, "Dy": 0.01}, "threshold_shift_V": 0.702, "largest_force_left_eV_per_angstrom": 0.086, "dopants": {"Dy": {"effective_coordination_number": 4.84, "oxygen_bond_angstrom": 2.232, "share_of_its_oxygens_on_Si": 0.53, "share_of_its_oxygens_on_Hf": 0.71}}, "Si_O_Si_bridges": 40, "oxygens_on_one_Si": 16, "O_O_bonds": 0}, "structure_from_the_learned_potentials": {"cell_angstrom": [10.5, 10.5, 28.0], "elements": "O O O Si O Si Si Si Si O O O Si O O Si O O Si O Si O O Si O Si O Si O Si O O O O O Si O O Si O Si O O O O O O Si O O O O O O O Si O Si Si Si Si O Si O O O O O Si O O O O Hf O Hf Hf O O O O O O O O O Hf Hf O O O Hf O Hf O O O O Hf O Hf O O O Hf O Hf Hf O O O O Hf Hf Hf O Hf Hf O Hf O O O Hf Hf Hf O O O Hf O Hf O O O O O O O O Hf O O O O O O O Dy Dy O Dy Dy O", "tags": "1010011110010111110000110000100011111101010100100001000111101011010101002212212212222111212111222221221121112122122111121111221212211121211112221111111111", "positions_angstrom": [[2.427, 5.27, 10.58], [8.64, 5.703, 7.621], [2.245, 9.822, 9.158], [5.654, 4.928, 6.811], [6.681, 10.021, 8.92], [6.127, 1.03, 9.216], [0.573, 2.507, 10.875], [2.193, 6.564, 11.584], [1.492, 4.76, 9.331], [6.353, 4.644, 8.258], [8.553, 8.902, 7.503], [1.324, 2.886, 12.253], [1.719, 0.686, 8.602], [1.26, 6.656, 16.602], [7.604, 0.385, 12.038], [8.475, 0.902, 10.758], [5.059, 1.124, 10.404], [4.078, 9.584, 12.701], [2.967, 1.622, 6.033], [2.766, 3.223, 5.722], [8.082, 9.222, 9.0], [2.188, 3.916, 8.091], [7.82, 7.88, 9.942], [1.247, 3.04, 13.856], [8.873, 7.211, 5.474], [7.969, 4.474, 8.468], [9.904, 9.843, 5.462], [2.728, 4.519, 6.675], [8.983, 4.665, 12.448], [0.227, 0.651, 6.003], [0.451, 7.987, 6.843], [4.494, 1.259, 5.539], [6.734, 3.311, 12.07], [9.092, 10.15, 9.89], [8.281, 4.391, 10.01], [2.792, 8.381, 9.433], [1.443, 1.544, 9.931], [1.541, 9.931, 16.723], [8.563, 2.838, 6.08], [0.541, 1.778, 14.545], [8.208, 5.837, 6.05], [7.491, 1.75, 9.794], [2.876, 1.287, 7.627], [5.837, 10.483, 14.324], [8.455, 3.114, 7.694], [5.592, 3.574, 5.946], [6.13, 8.224, 12.054], [9.53, 8.482, 6.289], [0.432, 0.506, 7.618], [6.58, 5.996, 6.003], [1.726, 0.815, 5.341], [1.807, 7.769, 10.561], [4.114, 5.325, 6.937], [0.811, 6.047, 8.63], [7.326, 1.817, 5.664], [7.4, 7.349, 11.416], [7.002, 4.546, 19.034], [4.282, 9.92, 14.309], [4.516, 8.329, 11.732], [1.43, 6.865, 7.378], [6.237, 3.09, 18.598], [1.761, 5.754, 6.226], [7.664, 4.455, 11.506], [0.361, 3.84, 9.995], [8.563, 4.352, 5.394], [3.662, 7.028, 12.199], [5.712, 1.647, 7.778], [4.267, 8.498, 10.139], [5.797, 2.002, 6.207], [7.184, 8.085, 15.299], [2.737, 7.598, 8.008], [9.898, 2.016, 5.699], [8.216, 3.061, 20.846], [9.69, 10.06, 22.23], [10.328, 1.454, 17.508], [9.691, 3.06, 22.231], [1.852, 8.31, 21.127], [6.806, 8.436, 18.958], [0.485, 4.808, 22.598], [2.965, 6.56, 20.843], [8.565, 7.477, 12.568], [5.686, 6.562, 20.649], [8.544, 1.311, 22.659], [3.293, 4.81, 22.657], [8.214, 6.563, 20.847], [1.037, 6.427, 12.683], [6.678, 1.325, 16.004], [10.257, 0.319, 15.603], [0.485, 8.311, 22.601], [3.289, 0.61, 14.692], [5.685, 10.06, 20.65], [5.542, 10.111, 18.542], [3.779, 5.588, 14.49], [0.408, 6.329, 18.44], [0.439, 3.059, 20.643], [5.734, 1.31, 22.606], [2.968, 3.06, 20.842], [8.545, 8.312, 22.659], [4.439, 3.059, 22.233], [2.278, 3.389, 16.878], [7.103, 1.311, 21.134], [3.292, 1.311, 22.656], [9.956, 9.259, 14.516], [1.792, 1.269, 19.064], [7.104, 4.811, 21.133], [3.741, 6.408, 16.912], [2.699, 8.265, 16.986], [0.527, 10.213, 18.466], [0.436, 10.059, 20.644], [6.536, 6.232, 17.028], [0.437, 6.561, 20.644], [8.546, 4.813, 22.658], [7.848, 8.264, 17.2], [7.101, 8.312, 21.136], [1.854, 4.809, 21.127], [0.658, 4.501, 14.432], [2.357, 5.097, 15.614], [3.705, 2.138, 15.893], [8.36, 0.854, 15.096], [4.436, 10.06, 22.234], [1.411, 8.221, 18.822], [4.783, 0.955, 17.118], [1.716, 4.882, 19.043], [8.197, 4.941, 17.056], [1.853, 1.311, 21.127], [9.69, 6.561, 22.23], [9.489, 9.437, 17.429], [5.734, 4.81, 22.603], [8.997, 6.702, 17.948], [4.437, 6.559, 22.233], [5.689, 3.059, 20.649], [9.767, 5.966, 13.581], [10.008, 4.398, 17.841], [6.864, 10.079, 17.047], [3.292, 8.31, 22.655], [4.077, 8.804, 18.262], [0.485, 1.311, 22.598], [6.574, 1.508, 19.036], [5.399, 2.509, 14.968], [3.997, 8.629, 15.278], [0.931, 3.003, 18.347], [2.964, 10.061, 20.843], [8.213, 10.061, 20.846], [5.733, 8.31, 22.608], [9.679, 1.824, 11.276], [4.814, 3.664, 18.078], [7.209, 3.028, 17.117], [2.757, 3.245, 14.408], [5.692, 1.558, 12.404], [5.337, 6.781, 15.24], [8.709, 5.512, 15.26], [7.963, 9.428, 13.754], [5.025, 5.849, 18.563], [6.82, 5.856, 11.463]]}, "structure_after_r2SCAN": {"cell_angstrom": [10.5, 10.5, 28.0], "elements": "O O O Si O Si Si Si Si O O O Si O O Si O O Si O Si O O Si O Si O Si O Si O O O O O Si O O Si O Si O O O O O O Si O O O O O O O Si O Si Si Si Si O Si O O O O O Si O O O O Hf O Hf Hf O O O O O O O O O Hf Hf O O O Hf O Hf O O O O Hf O Hf O O O Hf O Hf Hf O O O O Hf Hf Hf O Hf Hf O Hf O O O Hf Hf Hf O O O Hf O Hf O O O O O O O O Hf O O O O O O O Dy Dy O Dy Dy O", "tags": "1010011110010111110000110000100011111101010100100001000111101011010101002212212212222111212111222221221121112122122111121111221212211121211112221111111111", "positions_angstrom": [[2.505, 5.246, 10.532], [8.64, 5.703, 7.621], [2.255, 9.827, 9.18], [5.654, 4.928, 6.811], [6.681, 10.021, 8.92], [6.13, 1.033, 9.205], [0.567, 2.528, 10.828], [2.38, 6.529, 11.55], [1.512, 4.768, 9.318], [6.353, 4.644, 8.258], [8.553, 8.902, 7.503], [1.367, 2.884, 12.169], [1.719, 0.686, 8.602], [1.478, 6.576, 16.404], [7.62, 0.398, 11.991], [8.489, 0.917, 10.72], [5.07, 1.144, 10.393], [4.209, 9.537, 12.565], [2.967, 1.622, 6.033], [2.766, 3.223, 5.722], [8.082, 9.222, 9.0], [2.188, 3.916, 8.091], [7.868, 7.826, 9.857], [1.364, 2.964, 13.766], [8.873, 7.211, 5.474], [7.969, 4.474, 8.468], [9.904, 9.843, 5.462], [2.728, 4.519, 6.675], [9.142, 4.673, 12.392], [0.227, 0.651, 6.003], [0.451, 7.987, 6.843], [4.494, 1.259, 5.539], [6.888, 3.279, 12.114], [9.099, 10.142, 9.887], [8.317, 4.376, 9.998], [2.847, 8.394, 9.412], [1.435, 1.558, 9.905], [1.761, 9.798, 16.515], [8.563, 2.838, 6.08], [0.689, 1.676, 14.426], [8.208, 5.837, 6.05], [7.501, 1.756, 9.76], [2.876, 1.287, 7.627], [5.993, 10.38, 14.212], [8.455, 3.114, 7.694], [5.592, 3.574, 5.946], [6.281, 8.212, 11.956], [9.53, 8.482, 6.289], [0.432, 0.506, 7.618], [6.58, 5.996, 6.003], [1.726, 0.815, 5.341], [1.937, 7.762, 10.59], [4.114, 5.325, 6.937], [0.811, 6.047, 8.63], [7.326, 1.817, 5.664], [7.52, 7.289, 11.337], [7.252, 4.446, 18.823], [4.446, 9.822, 14.166], [4.67, 8.3, 11.602], [1.43, 6.865, 7.378], [6.475, 2.996, 18.391], [1.761, 5.754, 6.226], [7.785, 4.428, 11.518], [0.362, 3.875, 9.982], [8.563, 4.352, 5.394], [3.884, 6.965, 12.085], [5.712, 1.647, 7.778], [4.368, 8.491, 10.026], [5.797, 2.002, 6.207], [7.363, 7.999, 15.103], [2.737, 7.598, 8.008], [9.898, 2.016, 5.699], [8.492, 2.967, 20.62], [9.966, 9.966, 22.004], [10.56, 1.344, 17.326], [9.967, 2.966, 22.004], [2.128, 8.216, 20.901], [7.077, 8.341, 18.762], [0.762, 4.714, 22.372], [3.241, 6.466, 20.617], [8.736, 7.441, 12.42], [5.962, 6.468, 20.423], [8.82, 1.217, 22.433], [3.569, 4.716, 22.431], [8.49, 6.469, 20.62], [1.304, 6.4, 12.733], [6.868, 1.209, 15.834], [10.439, 0.157, 15.425], [0.761, 8.217, 22.375], [3.446, 0.496, 14.577], [5.961, 9.966, 20.423], [5.762, 9.98, 18.338], [4.026, 5.41, 14.275], [0.642, 6.23, 18.234], [0.715, 2.965, 20.416], [6.01, 1.216, 22.38], [3.244, 2.966, 20.616], [8.821, 8.218, 22.433], [4.715, 2.965, 22.007], [2.5, 3.309, 16.703], [7.379, 1.217, 20.908], [3.568, 1.217, 22.43], [10.118, 9.099, 14.341], [2.05, 1.173, 18.839], [7.38, 4.717, 20.906], [3.954, 6.278, 16.678], [2.923, 8.139, 16.789], [0.771, 10.117, 18.256], [0.712, 9.965, 20.417], [6.744, 6.144, 16.841], [0.713, 6.467, 20.418], [8.822, 4.719, 22.432], [8.078, 8.155, 16.987], [7.377, 8.218, 20.91], [2.131, 4.714, 20.901], [0.804, 4.418, 14.351], [2.584, 5.003, 15.405], [3.886, 2.035, 15.741], [8.547, 0.713, 14.941], [4.712, 9.966, 22.007], [1.677, 8.121, 18.623], [4.979, 0.838, 16.958], [1.97, 4.796, 18.827], [8.422, 4.856, 16.898], [2.129, 1.216, 20.9], [9.966, 6.467, 22.004], [9.711, 9.346, 17.23], [6.01, 4.715, 22.377], [9.226, 6.609, 17.778], [4.713, 6.465, 22.007], [5.965, 2.965, 20.422], [9.959, 5.987, 13.49], [10.23, 4.303, 17.671], [7.07, 9.957, 16.851], [3.568, 8.216, 22.429], [4.348, 8.617, 18.054], [0.761, 1.217, 22.372], [6.835, 1.415, 18.807], [5.57, 2.396, 14.805], [4.187, 8.496, 15.088], [1.156, 2.908, 18.147], [3.24, 9.966, 20.617], [8.49, 9.967, 20.62], [6.009, 8.216, 22.382], [9.678, 1.85, 11.248], [5.051, 3.583, 17.89], [7.419, 2.947, 16.897], [2.908, 3.116, 14.248], [5.743, 1.572, 12.377], [5.549, 6.656, 15.031], [8.915, 5.52, 15.138], [8.106, 9.362, 13.58], [5.233, 5.76, 18.353], [6.909, 5.816, 11.497]]}, "notes_on_the_results": {"known_limit": "Where our DFT code holds a lanthanide's 4f shell in the core, it uses pslibrary's PAW files with an added f projector. That projector was set by agreement with VASP, so a repeat in VASP isn't wholly independent. "}, "run_times": ["melt and quench of 2 cells with the learned potential PET-MAD, 64 runs (154 atoms): 2,453 to 8,651 s each on 4 vCPUs (AMD EPYC, Intel Xeon).", "r²SCAN relaxation in our DFT code, 128 runs (154 atoms): 119 to 1,497 s each on 16 vCPUs (AMD EPYC, Intel Xeon).", "HSE06 single point in our DFT code, 4 runs (154 atoms): 420 to 805 s each on 16 vCPUs (AMD EPYC, Intel Xeon)."]}